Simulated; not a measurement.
{"formula": "Sr3Be2O5", "space_group": "P2_1/c", "property": "relaxed structure and formation energy", "method": {"name": "r²SCAN", "program": "dft", "known_error": "On oxides and halides in our tests, it missed measured formation enthalpies by 0.07 eV per atom and volumes by 1% on average. Its competing phases and elements may have used any of our builds. Put on one zero, their energies agreed within 0.13 meV per atom in nine of ten, but about one magnetic run in fifty ended in another state."}, "notes": ["A learned potential took the relaxation's first steps, and DFT finished it. No distortion of lower symmetry was looked for, except any that an order of spins or orbitals brings, so the crystal may be unstable against one.", "The hull is built from a list of measured and predicted phases of these elements, in the same method. Most of those were relaxed by a learned potential and then loosely by DFT, which in a few left the potential's cell as it was.", "A label such as Sr1 counts that element's sites, in the structure's order.", "The formation energy is relative to fcc Sr (ferromagnetic in r²SCAN, unlike the real metal; the moments lower that metal by about 8 meV per Sr atom), hcp Be and O₂ molecules.", "Our list of phases has no other structure of this formula, so none was compared.", "The gap in r²SCAN is typically 20 to 30% too narrow, by our tests."], "values": {"formation_energy_eV_per_atom": -2.98, "energy_above_hull_meV_per_atom": 3, "cohesive_energy_eV_per_atom": 5.7, "band_gap_eV": 4.54, "gap_is_direct": false, "least_direct_gap_eV": 4.56, "density_g_per_cm3": 4.31, "volume_Å3_per_atom": 13.91, "magnetic_order": "none", "dimensions_of_bonding": 3, "is_polar": false, "nearest_neighbours_Å": {"Be–O": 1.55, "Sr–O": 2.49}, "neighbours": {"Sr1": "6 O (4 at 2.49 and 2 at 2.54 Å) [SrO₆ octahedron, angles 85 to 95°]", "Sr2": "8 O (6 at 2.55 to 2.64 and 2 at 3.14 to 3.35 Å) and 4 Be at 2.91 to 3.18 Å [1 more O at 3.89 Å]", "Be": "3 O at 1.55 Å [BeO₃ trigonal plane]", "O1": "2 Be at 1.55 Å (180° apart) and 4 Sr (2 at 2.55 and 2 at 3.14 Å)", "O2": "1 Be at 1.55 Å and 5 Sr (4 at 2.49 to 2.64 and 1 at 3.35 Å)", "O3": "1 Be at 1.55 Å and 4 Sr (1 at 2.49, 1 at 2.54 and 2 at 2.56 Å)"}, "shortest_distances_of_other_pairs_Å": {"Be–Be": 3.11, "Sr–Sr": 3.58}, "lowest_mixture_of_other_formulas": [{"formula": "SrBe3O4", "space_group": "P-62c", "share_of_atoms": 0.533, "formation_energy_eV_per_atom": -2.989, "structure_is_from": "the Materials Project"}, {"formula": "SrO", "space_group": "Fm-3m", "share_of_atoms": 0.467, "formation_energy_eV_per_atom": -2.976, "structure_is_from": "the Materials Project"}], "energy_above_that_mixture_meV_per_atom": 3}, "structure": {"cell": {"a": 3.715, "b": 9.599, "c": 7.902, "beta": 99.15}, "sites": [["Sr", "2a", 0, 0, 0], ["Sr", "4e", 0.4299, 0.1811, 0.6572], ["Be", "4e", 0.131, 0.6066, 0.1447], ["O", "2c", 0, 0, 0.5], ["O", "4e", 0.0087, 0.7396, 0.6217], ["O", "4e", 0.422, 0.5599, 0.2961]], "relaxed_in": "r²SCAN", "before_relaxation": {"source": "a calculated one from the Open Quantum Materials Database", "space_group": "P2_1/c", "cell": {"a": 3.681, "b": 9.601, "c": 7.851, "beta": 98.4}, "sites": [["Sr", "2a", 0, 0, 0], ["Sr", "4e", 0.4352, 0.1808, 0.655], ["Be", "4e", 0.1304, 0.6069, 0.1448], ["O", "2c", 0, 0, 0.5], ["O", "4e", 0.01, 0.7385, 0.6209], ["O", "4e", 0.4286, 0.5604, 0.2948]]}}, "notes_on_the_results": {"notes": ["Through its 6 O, Sr1 shares edges with 10 Sr, and corners with 6 Be. Through its 8 O, Sr2 shares faces with 2 Sr, edges with 7 Sr and 4 Be, and corners with 8 Sr and 2 Be. Through its 3 O, Be shares edges with 4 Sr, and corners with 5 Sr and 1 Be (Be–O–Be 180°).", "The relaxed crystal is itself among the listed phases, one from OQMD.", "No moments survive from a start with parallel spins.", "The band gap is indirect, from the zone-boundary point k = (0.5, 0, 0) to Γ. The least direct gap lies at Γ. Here k is in the reciprocal axes of the conventional cell."]}, "run_times": {"relaxation_and_ground_state": ["r²SCAN single point (20 atoms, 36 k-points, spin-polarised): 19 s on 4 vCPUs (AMD EPYC).", "r²SCAN single point (20 atoms, 144 k-points): 8 s on 16 vCPUs (AMD EPYC).", "r²SCAN relaxation (20 atoms, 36 k-points, 5 steps): 7 s on 16 vCPUs (AMD EPYC).", "r²SCAN single point with band energies (20 atoms, 36 k-points, bands at 107 k-points): 14 s on 16 vCPUs (AMD EPYC).", "r²SCAN single point with band energies, 2 runs (20 atoms, 36 k-points): 10 s (bands at 20 k-points) and 11 s (bands at 10 k-points) on 4 vCPUs (AMD EPYC).", "Together these used 10 vCPU-minutes."]}}